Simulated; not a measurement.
{"step": "ZrCpCl3* + H* → ZrCl3* + CpH*", "abbreviations": {"CpH": "cyclopentadiene, C5H6", "Cp": "cyclopentadienyl, C5H5"}, "face": "D0₂₃-ZrAl₃(110)", "about": "Part of a network of reactions for the thermal atomic layer deposition of ZrAl3 on itself. The slab was cut from the crystal at rev-vdW-DF2's lattice (a = 4.007, c = 17.296 Å), and is 8.6 Å thick, with its lowest 57% of atoms held and Al outermost. In rev-vdW-DF2 it had the lowest surface energy of 26 endings of 5 low-index faces that aren't polar, each in its smallest cell, at chemical potentials midway between those of the film's equilibria with its two neighbouring solids. In rev-vdW-DF2's tests of this slab with Cl, CO and an adatom, a finer k-mesh than the energies' moved an energy of adsorption by up to 0.03 eV (1.9%), a wider cell (where the site was the same) by 0.01 eV (0.7%), and more held layers by 0.05 eV (3.6%), where the percentages are of those energies' mean size. The film is taken to be this form of the crystal, though it may grow in another, or be amorphous.", "method": "Plane-wave PAW DFT in our DFT code. rev-vdW-DF2 made the structures and vibrations, from starts that learned potentials proposed, and r²SCAN+rVV10, optB88-vdW and RPBE are single points on those structures. optB88-vdW is close kin to rev-vdW-DF2, so their agreement shows little, and RPBE has no dispersion, so it binds large fragments too weakly. A star marks what is adsorbed. Each fragment is alone in its cell on a clean face, where a film that grows is crowded and rough. Energies are electronic, with no zero-point energy unless they say so. The slab is Al66Zr18, with its lowest 48 atoms held, in a cell of 1.47 nm² by 27.5 Å, with a dipole correction. Its k-mesh is 2×2 shifted for structures and 3×3 shifted for energies, which are extrapolated from a Gaussian smearing of 0.2 eV. Each energy had a search for lower electronic states. rev-vdW-DF2's also tested for a magnet, and the other methods have spin only where it found one. Wavenumbers are with the slab held still, so by the reduced mass the stretch of a bond to one of its atoms is too low, by up to about half where that atom is much the lighter. Reactants and products are each at their lowest found, and apart, from runs that aren't among those timed here. For a metal complex that any cycle doses, a whole silane, H2, O2, O3 and N2O, that is only among the forms in which it lands from the gas. Atoms count as bonded within 1.22 times the sum of their covalent radii plus 0.1 Å, and hollows of different stacking aren't told apart.", "search": "The learned potential PET-MAD began 64 scans, and refined the lowest. Another learned potential climbed from 32 copies of the lowest tops. DFT tried 1 of the lowest paths, and a lower one may exist. Moves between sites and conformers are taken to be faster than the step. One calculator jumped between all these structures, which is the likely cause of any warning on its trajectory's energy.", "known_errors": ["Against 15 barriers of small molecules on Ru, Rh, Ir and NiAl, derived from measurements (three are those of functionals that match molecular beams, one of them RPBE), the mean absolute error was 0.41 eV (46% of the mean size) in rev-vdW-DF2, 0.50 (55%) in r²SCAN+rVV10, 0.35 (39%) in optB88-vdW and 0.16 (18%) in RPBE. On average rev-vdW-DF2 put the 7 from the gas 0.56 eV (77%) too low, the 5 splittings on the surface 0.29 eV (31%) too low and the 3 recombinations 0.28 eV (22%) too high. In rev-vdW-DF2, 29 differences between them of over 0.2 eV (0.87 on average) were 58% off, and 86% had the right sign. So rev-vdW-DF2 missed our pass mark (0.2 eV and 25%, with differences under 50% off and 85% right in sign). RPBE met it. Trends between faces are barely tested. No measured case had a halogen, a precursor or a large ligand, or was on Mo or a silicide.", "In all 26 whole reactions that were checked against tabulated enthalpies (of metal halides, carbonyls and RuO₄), all four methods put the way from the gaseous precursor to the film too far uphill, by a mean 1.6 to 1.9 eV a molecule (47% to 57% of the mean size). Their spread doesn't show this error, and how it's shared among the steps is unknown.", "A random 162 steps were searched again on PET-MAD alone, about three times as hard and from another seed. In rev-vdW-DF2 its top was over 0.1 eV lower (about 14% of a typical barrier) in 24, and that much higher in 11. Only 10 of the lower ones were converged saddles that lead to the products, and those were at most 0.5 eV lower.", "As a test of the program alone, VASP made r²SCAN+rVV10 single points on the same structures for 1099 steps of smaller fragments without spin. Its barriers differed from our DFT code's by a mean 0.004 eV (0.6% of their mean size), and by at most 0.03."], "outcome": "On the lowest proposed path DFT couldn't converge this step's saddle, so the barrier is only an estimate, which may be too high or too low. The top is no stationary point: DFT relaxed it with its reacting coordinates held where PET-MAD's path was highest, and with springs on any other bond within the adsorbate that was about to part. Its distances from the slab were held too, as a first relaxation slid away from that point or was otherwise unsound. ", "reaction_energy_eV": {"rev-vdW-DF2": 0.69, "r²SCAN+rVV10": 0.87, "optB88-vdW": 0.68, "RPBE": 0.51, "range": "0.36 eV, 52% of their mean size (0.19 eV without RPBE)", "signs": "agree"}, "in_rev-vdW-DF2": {"apart": {"ZrCpCl3*": "Zr to 4 Al and 1 Zr; Cl to 1 Al (×3)", "H*": "H to 2 Al", "ZrCl3*": "Zr to 4 Al and 1 Zr; Cl to 1 Al (×3)", "CpH*": "C to 1 Al (×2)"}, "at_the_top": {"bonds_to_the_slab_Å": {"Zr1–Al(s)": [2.75, 3.02, 3.26], "Zr1–Zr(s)": [3.24], "C2–Al(s)": [2.04], "C10–Al(s)": [2.06], "Cl12–Al(s)": [2.52], "Cl13–Al(s)": [2.38], "Cl14–Al(s)": [2.53]}, "own_bonds_Å": {"C2–C4": 1.49, "C4–C6": 1.35, "C6–C8": 1.5, "C2–C10": 1.55, "C8–C10": 1.56, "Zr1–Cl12": 2.48, "Zr1–Cl13": 2.56, "Zr1–Cl14": 2.58}, "bader_charge_e": -2.17, "bader_charges_e": {"Zr1": 1.44, "C2": -0.56, "C4": -0.14, "C6": -0.06, "C8": 0.03, "C10": -0.6, "Cl12": -0.75, "Cl13": -0.75, "Cl14": -0.76}, "work_function_eV": {"clean": 4.21, "with_it": 4.2}, "d_band_centre_of_the_bonded_atoms_when_clean_eV": 1.24, "largest_move_of_a_slab_atom_Å": 0.24, "wavenumbers_cm-1": "48i 55 63 73 84 99 100 113 130 146 167 169 175 202 223 261 305 344 382 546 683 696 760 845 868 885 901 938 973 1002 1019 1059 1108 1189 1222 1243 1296 1384 1544 2793 2880 2935 2962 2975 3092"}}, "run_times": ["a search for a fragment's poses with the learned potential PET-MAD (98 atoms): 1,667 s on 16 vCPUs (Intel Xeon).", "a search for a step's saddles with the learned potential PET-MAD (99 atoms): 5,676 s on 16 vCPUs (Intel Xeon).", "rev-vdW-DF2 search for a saddle and its ends in our DFT code, with the learned potential PET-MAD choosing the steps (99 atoms): 5,503 s on 16 vCPUs (Intel Xeon).", "rev-vdW-DF2 relaxation of a slab in our DFT code (84 atoms): 34 s on 16 vCPUs (Intel Xeon).", "rev-vdW-DF2 single point on a slab in our DFT code, with a search for lower electronic states, 3 runs (84 to 99 atoms): 20 to 343 s each on 16 vCPUs (AMD EPYC).", "r²SCAN+rVV10 single point on a slab in our DFT code, with a search for lower electronic states, 2 runs (84 to 99 atoms): 112 to 243 s each on 16 vCPUs (AMD EPYC, Intel Xeon).", "optB88-vdW single point on a slab in our DFT code, with a search for lower electronic states, 2 runs (84 to 99 atoms): 71 to 106 s each on 16 vCPUs (AMD EPYC, Intel Xeon).", "RPBE single point on a slab in our DFT code, with a search for lower electronic states, 2 runs (84 to 99 atoms): 30 to 89 s each on 16 vCPUs (AMD EPYC, Intel Xeon).", "searches for saddles and their ends with a learned potential, and not DFT (99 atoms): 25 s on one shared H100.", "rev-vdW-DF2 relaxation of a held top in our DFT code, with the learned potential PET-MAD choosing the steps (99 atoms): 75 s on 16 vCPUs (AMD EPYC).", "rev-vdW-DF2 force constants of an adsorbate by finite differences in our DFT code, 3 runs (99 atoms): 474 to 853 s each on 16 vCPUs (AMD EPYC, Intel Xeon)."]}